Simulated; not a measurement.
{"formula": "Sc6Fe2Co", "space_group": "Immm", "property": "plasma frequency and Fermi velocity", "method": {"name": "r²SCAN", "program": "The DFT code and BoltzTraP2 26.3.1", "known_error": "In our tests on 28 metals, its plasma frequencies missed the measured ones by 13% in the median and were mostly too high, most of all in the magnets Fe and FeSn, at 1.7 and 2.6 times the measured."}, "notes": ["BoltzTraP2 interpolated the bands from 280 irreducible k-points. The sums over the Fermi surface are at 300 K, without spin–orbit coupling. The plasma frequency is Drude's, unscreened. All electrons are taken to have one mean free path λ, which isn't calculated. Correlations that make electrons heavier are left out.", "These are the figures of the magnetic order that is given, and can change much with that order.", "The remaining notes are on the crystal's structure and ground state.", "r²SCAN puts the magnetic metals Cr, Fe and Co too low in energy beside many of their compounds, so one that has been made can seem unstable, most of all where that element is among its competing phases.", "r²SCAN can give a metal moments that are too large, or that the real one lacks, and can choose the wrong order."], "values": {"plasma_frequency_eV": 1.52, "rms_fermi_velocity_1e5_m_per_s": 1.53, "resistivity_times_mean_free_path_1e-16_ohm_m2": 36.5, "lowest_plasma_frequency_eV": 1.38, "highest_plasma_frequency_eV": 1.64, "resistivity_times_mean_free_path_along_best_axis_1e-16_ohm_m2": 31.7, "resistivity_times_mean_free_path_along_worst_axis_1e-16_ohm_m2": 44.6, "spin_polarisation_of_current_percent": 17}, "structure": {"cell": {"a": 8.789, "b": 8.751, "c": 9.061}, "sites": [["Sc", "8l", 0, 0.1738, 0.2113], ["Sc", "8m", 0.3271, 0, 0.2552], ["Sc", "8n", 0.312, 0.2659, 0], ["Fe", "4e", 0.1333, 0, 0], ["Fe", "4g", 0, 0.3774, 0], ["Co", "2b", 0, 0.5, 0.5], ["Co", "2c", 0.5, 0.5, 0]], "relaxed_in": "r²SCAN", "starting_structure": "a calculated one from the Alexandria database"}, "ground_state": {"method": "r²SCAN", "program": "dft", "energy_above_hull_meV_per_atom": 112, "magnetic_order": "ferrimagnetic"}, "notes_on_the_results": {"notes": ["The plasma frequency is 1.64 eV along b, 1.54 along c and 1.38 along a, with a root mean square of 1.52.", "The resistivity times λ is 31.7 × 10⁻¹⁶ Ω m² along b, 35.4 along c and 44.6 along a, with a harmonic mean of 36.5.", "The mean plasma frequency is 1.16 eV for the majority spin and 0.98 eV for the minority spin, which add in squares. In these sums the two spins have 0.45 and 0.29 states per eV and atom, with root-mean-square velocities of 1.50 and 1.56 × 10⁵ m/s. With one relaxation time, the current's spin polarisation is 17%, in favour of the majority spin."]}, "run_times": {"this_property": ["r²SCAN single point with band energies, 5 runs (18 atoms, 256 k-points, spin-polarised): from 74 s (bands at 125 k-points) to 2.8 min (bands at 280 k-points) on 16 vCPUs (Intel Xeon), summing to 11 min.", "BoltzTraP2, band interpolation and Boltzmann transport, 3 runs (18 atoms, 23 bands): from 4 s (46 irreducible k-points) to 5 s (280 irreducible k-points) on 4 vCPUs (AMD EPYC), summing to 14 s.", "Together these used 2.9 vCPU-hours."]}}